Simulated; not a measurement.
{"material": "VGe₂ on AlN(10-10)", "family": "contacts to nitride semiconductors", "design": {"semiconductor": "AlN", "face": "(10-10)", "contact": "VGe2"}, "name": "VGe₂ on AlN(10-10)", "semiconductor": "AlN", "semiconductor_face": "(10-10)", "contact": "VGe2", "contact_structure": "CrSi₂ type", "contact_space_group": "P6_222", "spin": "none, so any magnetic order is left out", "terminating_element": null, "segregated_element": null, "method": "Periodic cells of alternating semiconductor and contact, each with two interfaces and its own orientation of the contact, which takes the strain. The learned potential PET-MAD chose each cell's endings and arrangement. Our DFT code then relaxed all but the semiconductor's middle in r²SCAN (PAW, 480 eV). A barrier joins r²SCAN's Fermi level to the bulk's HSE06 band edges through the electrostatic potential in that middle, with spin–orbit coupling in the valence edge. It and the interface energy are means of the cell's two interfaces. The interface energy is against the bulk semiconductor and the strained contact, whose strain energy is the learned potential's, at the chemical potentials given, which are in the middle of any range that is left free, and against the pure element for any added atoms. That with no reservoir has each cell at the potentials that favour it least, of those that the two crystals allow. A relaxation has settled once its forces are under 0.12 eV/Å and the next step promises under 0.03 eV, or once they are under 0.35 eV/Å and two steps have gained under 0.03 eV.", "check_against_measurements": {"summary": "This method failed its comparison with measurements on such contacts. Against published electron barriers of 13 contacts on GaN and AlN, it was 1.16 eV off (root mean square), though studies of n-type and p-type layers differ by more than that among themselves. Within one study, the difference between two contacts was 1.00 eV off, which is worse than the 0.42 eV of predicting none. AlGaN₂, BN, most compounds and interface energies are unchecked. That comparison came before the search was made to favour stoichiometric faces, and a rerun of most of its cases was still worse than predicting none. The calculated gaps of GaN and AlN are 3.15 and 5.61 eV, against a measured 3.43 (Liu et al., MRS Proceedings) and 6.02 (Physical Review B 82, 075208, 2010). So these values are this method's, and aren't known to be a real contact's.", "properties": {}}, "notes": ["with one cell, the barrier is that of the arrangement found, and another search could give a different one", "every interface is clean and at 0 K; the search lets the outer 3 to 4 Å of each crystal mix, which for a reactive metal can take up most or all of the contact, as that may be only 11 Å thick", "the search is short and can miss the lowest arrangement, and the barriers have no image lowering or band bending", "the k-mesh is shifted to leave out the zone's centre, so states at a band's very edge aren't sampled; a negative barrier means that the Fermi level lies in the band, and its size is rough", "VASP supplied the band edges' small steps from the k-mesh to the true extrema, and the spin–orbit shift", "in choosing the cells, any more or less N than a stoichiometric face has was priced at whichever end of the semiconductor's range of chemical potentials favours it least"], "electron_barrier_eV": 2.22, "hole_barrier_eV": 3.39, "hse06_band_gap_eV": 5.61, "interface_energy_J_per_m2": 2.02, "interface_energy_with_no_reservoir_J_per_m2": 2.07, "values_are": "means over the cells", "cells_without_a_result": 0, "barrier_standard_error_eV": 0.27, "barrier_standard_error_is": "from the 0.27 eV by which such a contact's cells usually scatter", "chemical_potentials_against_the_elements_eV": {"Al": -1.63, "N": -1.63, "V": -0.19, "Ge": -0.1}, "cells": [{"contact_face": "(10-10)", "contact_strains_percent": [4.1, -5.3], "area_angstrom2": 30.9, "formula": "Al36Ge18N36V10", "electron_barrier_eV": 2.22, "hole_barrier_eV": 3.39, "interface_energy_J_per_m2": 2.02, "k_mesh": [6, 4, 1], "largest_force_eV_per_angstrom": 0.127, "relaxation_settled": true, "thickest_mixed_layer_angstrom": 0.0, "contact_atoms": 28, "contact_atoms_over_3.6_angstrom_from_the_semiconductors": 20, "structure_from_the_learned_potential": {"lattice_angstrom": [[0.0, 4.974, 0.0], [-6.212, 0.0, 0.0], [1.113, -0.002, 38.385]], "species": ["Ge", "V", "V", "Ge", "Ge", "Ge", "V", "Al", "N", "Al", "N", "N", "Al", "N", "Al", "N", "Al", "N", "Al", "N", "N", "Al", "Al", "Al", "N", "Al", "N", "Al", "N", "Al", "N", "Al", "N", "Al", "N", "Al", "N", "Al", "N", "Al", "N", "Al", "N", "Al", "N", "Al", "N", "Al", "N", "Al", "N", "Al", "N", "Al", "N", "Al", "N", "Al", "N", "Al", "N", "Al", "N", "Al", "Al", "N", "N", "Al", "N", "Al", "N", "Al", "Al", "N", "N", "N", "Al", "N", "Al", "V", "Ge", "Ge", "Ge", "V", "V", "Ge", "Ge", "Ge", "V", "Ge", "Ge", "Ge", "V", "V", "Ge", "Ge", "Ge", "V", "Ge", "Ge"], "cartesian_positions_angstrom": [[-2.898, 3.229, -15.734], [-0.888, 4.449, -15.096], [-4.898, 2.082, -14.913], [-2.679, 0.758, -13.751], [-5.071, 4.738, -13.566], [-0.45, 2.614, -13.157], [-2.961, 3.194, -13.123], [-3.097, 5.018, -11.182], [-3.116, 3.108, -11.206], [-6.176, 4.929, -11.172], [-0.034, 3.06, -11.184], [-1.526, 0.595, -10.335], [-4.674, 2.491, -10.328], [-4.643, 0.609, -10.31], [-1.567, 2.484, -10.297], [-4.664, 3.083, -8.543], [-1.548, 4.974, -8.499], [-1.56, 3.08, -8.527], [-4.654, 4.978, -8.492], [-3.1, 0.598, -7.63], [-6.21, 0.597, -7.629], [-6.213, 2.496, -7.618], [-3.112, 2.497, -7.616], [0.0, 0.012, -5.817], [-0.0, 3.088, -5.841], [-3.105, 0.013, -5.816], [-3.108, 3.088, -5.84], [-1.553, 2.501, -4.931], [-1.553, 0.602, -4.931], [-4.659, 2.501, -4.931], [-4.659, 0.602, -4.931], [-4.659, 0.014, -3.138], [-4.659, 3.089, -3.138], [-1.553, 0.014, -3.138], [-1.553, 3.089, -3.138], [0.0, 2.501, -2.242], [0.0, 0.602, -2.242], [-3.106, 2.501, -2.242], [-3.106, 0.602, -2.242], [-3.106, 0.014, -0.448], [-3.106, 3.089, -0.448], [0.0, 0.014, -0.448], [0.0, 3.089, -0.448], [-4.659, 2.501, 0.448], [-4.659, 0.602, 0.448], [-1.553, 2.501, 0.448], [-1.553, 0.602, 0.448], [-1.553, 0.014, 2.242], [-1.553, 3.089, 2.242], [-4.659, 0.014, 2.242], [-4.659, 3.089, 2.242], [-3.106, 2.501, 3.138], [-3.106, 0.602, 3.138], [0.0, 2.501, 3.138], [0.0, 0.602, 3.138], [0.0, 0.014, 4.931], [0.0, 3.089, 4.931], [-3.106, 0.014, 4.931], [-3.106, 3.089, 4.931], [-1.554, 2.5, 5.816], [-1.552, 0.602, 5.84], [-4.659, 2.5, 5.817], [-4.659, 0.602, 5.84], [-1.546, 4.984, 7.616], [-4.658, 4.984, 7.617], [-4.66, 3.086, 7.629], [-1.559, 3.086, 7.629], [-0.005, 2.493, 8.492], [-3.099, 0.594, 8.526], [-3.11, 2.488, 8.498], [-6.206, 0.598, 8.542], [-3.09, 4.972, 10.297], [-6.197, 4.98, 10.327], [-0.015, 3.098, 10.308], [-3.131, 3.083, 10.333], [-4.625, 0.576, 11.183], [-4.694, 2.447, 11.171], [-1.542, 0.622, 11.208], [-1.56, 2.533, 11.183], [-1.696, 0.702, 13.127], [-4.212, 0.14, 13.152], [-5.796, 2.268, 13.562], [-1.982, 3.242, 13.755], [-5.971, 4.569, 14.912], [-3.773, 1.957, 15.102], [-1.759, 0.746, 15.735], [-3.822, 4.39, 16.19], [-5.948, 2.127, 16.271], [-1.779, 3.245, 17.187], [-5.878, 4.475, 17.764], [-3.882, 2.002, 17.787], [-1.766, 0.753, 18.512], [-3.835, 4.48, 19.158], [-5.922, 1.992, 19.23], [-1.776, 3.242, 19.873], [-3.876, 1.99, 20.62], [-5.875, 4.491, 20.6], [-1.767, 0.758, 21.2], [-5.93, 1.902, 22.193], [-3.808, 4.611, 22.115]]}, "structure_relaxed_in_r2scan": {"lattice_angstrom": [[0.0, 4.974, 0.0], [-6.212, 0.0, 0.0], [1.209, -0.004, 38.383]], "species": ["Ge", "V", "V", "Ge", "Ge", "Ge", "V", "Al", "N", "Al", "N", "N", "Al", "N", "Al", "N", "Al", "N", "Al", "N", "N", "Al", "Al", "Al", "N", "Al", "N", "Al", "N", "Al", "N", "Al", "N", "Al", "N", "Al", "N", "Al", "N", "Al", "N", "Al", "N", "Al", "N", "Al", "N", "Al", "N", "Al", "N", "Al", "N", "Al", "N", "Al", "N", "Al", "N", "Al", "N", "Al", "N", "Al", "Al", "N", "N", "Al", "N", "Al", "N", "Al", "Al", "N", "N", "N", "Al", "N", "Al", "V", "Ge", "Ge", "Ge", "V", "V", "Ge", "Ge", "Ge", "V", "Ge", "Ge", "Ge", "V", "V", "Ge", "Ge", "Ge", "V", "Ge", "Ge"], "cartesian_positions_angstrom": [[-2.941, 3.234, -15.765], [-0.941, 4.448, -15.074], [-4.94, 2.126, -14.907], [-2.734, 0.774, -13.737], [-5.139, 4.822, -13.568], [-0.472, 2.655, -13.166], [-3.012, 3.227, -13.142], [-3.096, 5.028, -11.19], [-3.116, 3.128, -11.196], [-6.157, 4.938, -11.188], [-0.037, 3.078, -11.151], [-1.519, 0.606, -10.336], [-4.675, 2.502, -10.34], [-4.636, 0.623, -10.291], [-1.571, 2.496, -10.312], [-4.661, 3.09, -8.53], [-1.544, 4.98, -8.522], [-1.561, 3.085, -8.517], [-4.649, 4.984, -8.504], [-3.095, 0.602, -7.625], [-6.208, 0.601, -7.625], [-6.213, 2.5, -7.627], [-3.111, 2.501, -7.622], [-0.0, 0.013, -5.827], [0.0, 3.088, -5.833], [-3.104, 0.014, -5.827], [-3.108, 3.089, -5.83], [-1.553, 2.501, -4.931], [-1.553, 0.602, -4.931], [-4.659, 2.501, -4.931], [-4.659, 0.602, -4.931], [-4.659, 0.014, -3.138], [-4.659, 3.089, -3.138], [-1.553, 0.014, -3.138], [-1.553, 3.089, -3.138], [0.0, 2.501, -2.242], [0.0, 0.602, -2.242], [-3.106, 2.501, -2.242], [-3.106, 0.602, -2.242], [-3.106, 0.014, -0.448], [-3.106, 3.089, -0.448], [0.0, 0.014, -0.448], [0.0, 3.089, -0.448], [-4.659, 2.501, 0.448], [-4.659, 0.602, 0.448], [-1.553, 2.501, 0.448], [-1.553, 0.602, 0.448], [-1.553, 0.014, 2.242], [-1.553, 3.089, 2.242], [-4.659, 0.014, 2.242], [-4.659, 3.089, 2.242], [-3.106, 2.501, 3.138], [-3.106, 0.602, 3.138], [0.0, 2.501, 3.138], [0.0, 0.602, 3.138], [0.0, 0.014, 4.931], [0.0, 3.089, 4.931], [-3.106, 0.014, 4.931], [-3.106, 3.089, 4.931], [-1.556, 2.501, 5.827], [-1.552, 0.603, 5.83], [-4.659, 2.5, 5.827], [-4.659, 0.602, 5.833], [-1.551, 4.989, 7.622], [-4.66, 4.988, 7.627], [-4.666, 3.088, 7.624], [-1.567, 3.09, 7.625], [-0.013, 2.498, 8.505], [-3.101, 0.6, 8.517], [-3.118, 2.495, 8.522], [-6.213, 0.604, 8.53], [-3.094, 4.984, 10.312], [-6.202, 4.991, 10.34], [-0.029, 3.112, 10.291], [-3.146, 3.095, 10.336], [-4.628, 0.593, 11.151], [-4.72, 2.453, 11.189], [-1.549, 0.643, 11.196], [-1.569, 2.544, 11.191], [-1.659, 0.741, 13.142], [-4.2, 0.169, 13.166], [-5.746, 2.336, 13.568], [-1.94, 3.26, 13.738], [-5.949, 4.614, 14.905], [-3.736, 1.962, 15.076], [-1.737, 0.745, 15.765], [-3.788, 4.389, 16.162], [-5.911, 2.098, 16.316], [-1.736, 3.286, 17.205], [-5.82, 4.52, 17.752], [-3.841, 2.031, 17.788], [-1.738, 0.767, 18.474], [-3.783, 4.488, 19.183], [-5.9, 2.001, 19.199], [-1.734, 3.253, 19.909], [-3.864, 2.031, 20.631], [-5.842, 4.517, 20.595], [-1.735, 0.798, 21.178], [-5.894, 1.898, 22.223], [-3.771, 4.581, 22.066]]}}], "notes_on_the_results": {"notes": ["the search could add or remove atoms at the chemical potentials given, as if from a reservoir, and the interface energy includes what that gained; had the two crystals been their only source, with pure elements left over, the same cells would give 2.07 J/m², or less if those elements reacted in turn"]}, "run_times": ["structure search with the learned potential PET-MAD (100 atoms): 499 s on 16 vCPUs (AMD EPYC).", "r²SCAN relaxation in our DFT code (100 atoms): 105 s on 16 vCPUs (AMD EPYC).", "r²SCAN single point in our DFT code (100 atoms): 321 s on 16 vCPUs (Intel Xeon)."]}